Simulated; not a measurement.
{"formula": "Au8InGe2", "space_group": "C2/m", "property": "relaxed structure and formation energy", "method": {"name": "r²SCAN", "program": "dft", "known_error": "On alloys and other crystals with few anions or none in our tests, it missed measured formation enthalpies by 0.05 eV per atom and volumes by 1.5% on average. Its competing phases and elements may have used any of our builds. Put on one zero, their energies agreed within 0.13 meV per atom in nine of ten, but about one magnetic run in fifty ended in another state."}, "notes": ["DFT took every step of the relaxation. No distortion of lower symmetry was looked for, except any that an order of spins or orbitals brings, so the crystal may be unstable against one.", "The values with spin–orbit coupling rest on a further run, with no atom moved. All the others leave it out.", "The hull is built from a list of measured and predicted phases of these elements, in the same method. Most of those were relaxed by a learned potential and then loosely by DFT, which in a few left the potential's cell as it was.", "In our tests the cohesive energies of 22 transition metals missed by 0.4 eV per atom on average, and a compound carries its elements' errors in proportion.", "The states at the Fermi level are averaged over about 0.1 eV.", "A label such as Au1 counts that element's sites, in the structure's order.", "The formation energy is relative to fcc Au, tetragonal In and diamond Ge.", "Our list of phases has no other structure of this formula, so none was compared."], "caution": "Some of these results are doubtful; see the notes after them.", "structure": {"cell": {"a": 18.298, "b": 3.467, "c": 6.751, "beta": 109.69}, "sites": [["Au", "4i", 0.0867, 0, 0.4222], ["Au", "4i", 0.1892, 0, 0.8695], ["Au", "4i", 0.3541, 0, 0.8462], ["Au", "4i", 0.4516, 0, 0.2762], ["In", "2a", 0, 0, 0], ["Ge", "4i", 0.2946, 0, 0.4114]], "relaxed_in": "r²SCAN", "before_relaxation": {"source": "a calculated one from the Alexandria database", "space_group": "C2/m", "cell": {"a": 17.143, "b": 3.777, "c": 6.754, "beta": 109.12}, "sites": [["Au", "4i", 0.0888, 0, 0.434], ["Au", "4i", 0.1851, 0, 0.8885], ["Au", "4i", 0.3538, 0, 0.8222], ["Au", "4i", 0.4514, 0, 0.274], ["In", "2a", 0, 0, 0], ["Ge", "4i", 0.2846, 0, 0.3737]]}}, "values": {"formation_energy_eV_per_atom": 0.043, "energy_above_hull_meV_per_atom": 94, "cohesive_energy_eV_per_atom": 3.37, "band_gap_eV": 0.0, "states_at_fermi_level_per_eV_per_atom": 0.28, "unenhanced_sommerfeld_coefficient_mJ_per_K2_per_mol_of_atoms": 0.67, "density_g_per_cm3": 15.12, "volume_Å3_per_atom": 18.33, "magnetic_order": "none", "formation_energy_with_spin_orbit_eV_per_atom": 0.044, "band_gap_with_spin_orbit_eV": 0.0, "states_at_fermi_level_with_spin_orbit_per_eV_per_atom": 0.28, "dimensions_of_bonding": 3, "is_polar": false, "nearest_neighbours_Å": {"Au–Ge": 2.66, "Au–In": 2.76, "Au–Au": 2.85}, "neighbours": {"Au1": "2 Ge at 2.71 Å, 1 In at 2.76 Å and 7 Au at 2.91 to 2.97 Å", "Au2": "2 Ge at 2.66 Å and 8 Au at 2.89 to 3.07 Å", "Au3": "3 Ge (1 at 2.77 and 2 at 3.20 Å), 8 Au (6 at 2.85 to 3.07 and 2 at 3.47 Å) and 2 In at 3.06 Å", "Au4": "10 Au (8 at 2.85 to 2.98 and 2 at 3.47 Å), 2 In at 2.89 Å and 1 Ge at 3.29 Å", "In": "10 Au (2 at 2.76, 4 at 2.89 and 4 at 3.06 Å) and 2 In at 3.47 Å", "Ge": "8 Au (5 at 2.66 to 2.77 and 3 at 3.20 to 3.29 Å) and 2 Ge at 2.90 Å"}, "lowest_mixture_of_other_formulas": [{"formula": "Au5In", "space_group": "R32", "share_of_atoms": 0.545, "formation_energy_eV_per_atom": -0.095, "structure_is_from": "Alexandria"}, {"formula": "Au", "share_of_atoms": 0.273}, {"formula": "Ge", "share_of_atoms": 0.182}], "energy_above_that_mixture_meV_per_atom": 94, "lower_form_from_a_second_start": {"space_group": "C2/m", "cell": {"a": 20.31, "b": 3.601, "c": 7.103, "beta": 121.98}, "sites": [["Au", "4i", 0.0963, 0, 0.5859], ["Au", "4i", 0.2046, 0, 1.0376], ["Au", "4i", 0.3664, 0, 0.8221], ["Au", "4i", 0.4755, 0, 0.2692], ["In", "2a", 0, 0, 0], ["Ge", "4i", 0.3173, 0, 0.4195]]}}, "notes_on_the_results": {"notes": ["Started from a learned potential's guess instead, DFT relaxes the crystal into another form, with space group C2/m and 20.03 Å³ per atom, which is 17 meV per atom lower, and which the energy above the hull doesn't count.", "Neighbours in that form: Au1 has 2 Ge at 2.53 Å, 5 Au (1 at 2.77, 2 at 2.83 and 2 at 2.91 Å) and 1 In at 3.54 Å [1 more Au at 3.43 Å]. Au2 has 1 Ge at 2.45 Å and 5 Au (1 at 2.77, 2 at 2.80 and 2 at 2.82 Å). Au3 has 1 Ge at 2.48 Å, 3 Au (1 at 2.75 and 2 at 2.80 Å) and 2 In at 2.93 Å. Au4 has 6 Au at 2.75 to 2.91 Å and 2 In at 2.86 Å. In has 10 Au (4 at 2.86, 4 at 2.93 and 2 at 3.54 Å). Ge has 4 Au (1 at 2.45, 1 at 2.48 and 2 at 2.53 Å). The shortest In–In distance is 3.60 Å and Ge–Ge 3.60 Å.", "The other values and the later notes are of the crystal, and not of that form.", "No lower state came from starting with parallel spins."]}, "run_times": {"relaxation_and_ground_state": ["The learned potential PET-MAD, first guess at the structure, which DFT may not use (11 atoms): 12 s on 4 vCPUs (Intel Xeon).", "r²SCAN single point, 4 runs (11 atoms): from 16 s (160 k-points, light settings) to 20 s (60 k-points, spin-polarised) on 4 vCPUs (Intel Xeon), summing to 71 s.", "r²SCAN single point, 6 runs (11 atoms): from 7 s (450 k-points) to 18 s (480 k-points) on 16 vCPUs, summing to 75 s.", "r²SCAN relaxation, 7 runs (11 atoms): from 9 s (80 k-points, 8 steps) to 61 s (480 k-points, 8 steps) on 16 vCPUs, summing to 3.0 min.", "r²SCAN single point with band energies (11 atoms, 225 k-points, bands at 315 k-points): 21 s on 16 vCPUs (Intel Xeon).", "r²SCAN single point with density of states (11 atoms, 135 k-points, 1,080-point k-mesh for the density of states): 17 s on 16 vCPUs (Intel Xeon).", "r²SCAN+SOC single point with density of states (11 atoms, 135 k-points, 1,080-point k-mesh for the density of states): 89 s on 16 vCPUs (Intel Xeon).", "Together these used 1.8 vCPU-hours."]}}